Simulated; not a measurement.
{"formula": "Sr2Zn2O2TeS", "space_group": "P3m1", "property": "band gap", "method": {"name": "HSE06, without phonons or spin–orbit coupling, but for the values that name the coupling", "program": "our DFT code", "known_error": "In our tests on 150 semiconductors to which it gave 1 to 4 eV, HSE06 missed the measured gap by 0.3 eV on average, and was up to about 1 eV too narrow in ionic ones."}, "notes": ["The change that spin–orbit coupling makes to the gap is from HSE06 made self-consistent with it.", "In our tests on 16 gaps under 4 eV, HSE06 with the coupling was 0.2 eV narrower than measured on average, and it can be 1 eV narrower in an ionic crystal."], "values": {"band_gap_eV": 1.61, "gap_type": "direct", "valence_top_at": "Γ", "conduction_bottom_at": "Γ", "least_direct_gap_eV": 1.61, "band_gap_with_spin_orbit_eV": 1.3, "least_direct_gap_with_spin_orbit_eV": 1.3}, "structure": {"cell": {"a": 4.063, "c": 11.906}, "sites": [["Sr", "1a", 0, 0, 0], ["Sr", "1b", "1/3", "2/3", 0.4688], ["Zn", "1c", "2/3", "1/3", 0.2556], ["Zn", "1c", "2/3", "1/3", 0.7865], ["O", "1c", "2/3", "1/3", 0.4139], ["O", "1c", "2/3", "1/3", 0.9453], ["Te", "1a", 0, 0, 0.6895], ["S", "1b", "1/3", "2/3", 0.1912]], "relaxed_in": "r²SCAN", "starting_structure": "a calculated one from the Open Quantum Materials Database"}, "ground_state": {"method": "r²SCAN", "program": "our DFT code", "energy_above_hull_meV_per_atom": 26, "band_gap_eV": 1.14, "band_gap_with_spin_orbit_eV": 0.86, "magnetic_order": "none"}, "repeats": [{"of": "relaxation and ground state", "report": ["VASP relaxed Sr₂Zn₂O₂TeS again in r²SCAN, from our DFT code's structure but with its own starting spins, with VASP's own PAW files and energies of the elements. Our DFT code's values are in brackets.", "It has space group P3m1, with a = 4.062 Å (4.063 Å), c = 11.918 Å (11.906 Å), and no atom shifted by more than 0.004 Å within the cell.", "Formation energy: −1.923 eV per atom (−1.921).", "Volume: 21.29 Å³ per atom (21.28).", "Gap in HSE06: 1.58 eV (1.61).", "Gap in r²SCAN: 1.11 eV (1.14).", "For the gap, VASP ran HSE06 on a coarse k-mesh. Its gap is corrected by the change in our DFT code's from that mesh to the ground state's, which is under 0.01 eV."], "run_times": {"this_calculation": ["The learned potential PET-OMat, finite-difference Hessian to precondition DFT's relaxation (8 atoms): 6 s on 4 vCPUs (AMD EPYC).", "Our DFT code, HSE06 single point with band energies (8 atoms, 36 k-points, bands at 1 k-point): 15 s on 16 vCPUs (AMD EPYC)."]}}], "run_times": {"this_property": ["Our DFT code, HSE06 single point with band energies (8 atoms, 144 k-points, bands at 1 k-point): 34 s on 16 vCPUs (AMD EPYC).", "Our DFT code, HSE06 single point (8 atoms, 36 k-points): 11 s on 16 vCPUs (AMD EPYC).", "Our DFT code, HSE06+SOC single point (8 atoms, 36 k-points): 41 s on 16 vCPUs (AMD EPYC).", "Together these used 23 vCPU-minutes."]}}